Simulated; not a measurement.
{"formula": "AgF", "space_group": "P6_3/mmc", "property": "Bader charges", "method": {"name": "r²SCAN, with Bader's analysis of the density", "program": "our DFT code", "known_error": "In our tests on over 100 crystals, our DFT code's and VASP's mean charges of an element differed by 0.01 e in the median, and by about 0.3 e at most, in perchlorates, where our DFT code's match a calculation with all the electrons."}, "notes": ["A Bader charge is not an oxidation state: in a salt it's usually smaller, and in an alloy it also counts how the atoms share the space.", "Our own script averages the atoms' charges, and gives any maximum of the density on a bond between two like atoms of a non-metal or metalloid to those atoms.", "The remaining notes are on the crystal's structure and ground state.", "r²SCAN puts Cu's and Ag's filled d levels too high, so such a compound's gap is typically 1 to 2 eV too narrow, and can close."], "structure": {"cell": {"a": 3.155, "c": 6.577}, "sites": [["Ag", "2c", "1/3", "2/3", 0.25], ["F", "2a", 0, 0, 0]], "relaxed_in": "r²SCAN", "starting_structure": "a calculated one from the Materials Cloud three-dimensional crystals database, as copied in the data set Massive Atomic Diversity"}, "values": {"mean_charges_e": {"Ag": 0.74, "F": -0.74}, "mean_basin_volumes_Å3": {"Ag": 16.9, "F": 11.5}}, "ground_state": {"method": "r²SCAN", "program": "our DFT code", "energy_above_hull_meV_per_atom": 0, "magnetic_order": "none"}, "run_times": {"this_property": ["Our DFT code, r²SCAN single point with Bader charges (4 atoms, 864 k-points): 4 s on 4 vCPUs (Intel Xeon)."]}}